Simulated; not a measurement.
{"series": "A free film of β (C2/m) Ga2O3 with (010) faces, 10 layers of cations thick, bare", "what_changes": "the strain", "about": "These values are gathered from the members' own records, and the series may have further members that aren't given here. A pair of members is compared in the methods that have both. The methods disagree on it if two put it in opposite orders, each by more than any stated margin, and it's otherwise too close to tell if one is within that margin. Signs are counted likewise. A percentage is null where the mean size is within the margin. Agreement between methods doesn't show that they're right.", "quantities": [{"quantity": "the mean surface energy of its two faces, in J/m²", "methods_and_checks": ["Single points, in VASP unless another code is named, on r²SCAN+rVV10 structures that the learned potential PET-MAD searched, at 0 K with static nuclei. One-shot HSE06 is HSE06's energy and levels on r²SCAN+rVV10's orbitals, without self-consistency. r²SCAN+rVV10's bare surface energies, as means over Wulff shapes, against 17 measured on oxides, nearly all by calorimetry on powders: 28% off on average (our mark is 25%), and 7 are too large in size; the changes between them are 79% off (mark 50%), and 37 of 49 go the right way. This missed our marks. The measurements disagree too: monoclinic ZrO2 has 3.45 J/m² by its heat of solution (Radha et al., 2009), and 1.93 by that of adsorbing water (Drazin and Castro, 2015). r²SCAN+rVV10's shifts of the outer atoms, against 18 from diffraction on TiO2, Al2O3, MgO and ZnO: 64% off on average (our mark is 40%), and 12 are too large in size; 16 of 18 have the right sign. This missed our marks. A search with twice the effort, from another seed, found a lower form, by over 0.02 J/m², in 0 of 40 bare films that keep their phase. The largest gain was 0.00 J/m², or 0% of their mean surface energy. The records give the forms so found, but a film with no such start may have missed as much."], "members": [{"member": "at -2% biaxial strain", "r²SCAN+rVV10": 1.78, "r²SCAN": 1.513, "PBEsol": 1.349, "LDA": 1.631}, {"member": "at its crystal's own lattice", "r²SCAN+rVV10": 1.781, "r²SCAN": 1.527, "PBEsol": 1.362, "LDA": 1.618}, {"member": "at +2% biaxial strain", "note": "It was cut through a plane of cations, which left at least one face grooved or stepped, with its outer plane only partly filled. Its layers here are equal groups of cations in order of their heights as cut, and one may span two planes. Its faces have since rearranged, and a cation has moved by 2.8 Å.", "r²SCAN+rVV10": 1.694, "r²SCAN": 1.472, "PBEsol": 1.3, "LDA": 1.483}, {"member": "with its lattice free", "r²SCAN+rVV10": 1.738, "r²SCAN": 1.495, "PBEsol": 1.33, "LDA": 1.563}], "agreement": {"margin": 0.02, "all methods": {"on_each_member's_sign": {"agree": 4, "disagree": 0}, "on_each_pair's_order": {"agree": 4, "disagree": 0, "too_close_to_tell": 2}}, "r²SCAN against r²SCAN+rVV10": {"on_each_member's_sign": {"agree": 4, "disagree": 0}, "on_each_pair's_order": {"agree": 4, "disagree": 0, "too_close_to_tell": 2}, "mean_difference": -0.246, "mean_absolute_difference_as_percent_of_the_mean_size": 14.1, "mean_absolute_difference_in_changes_between_members_as_percent_of_their_mean_size": 48.2}, "PBEsol against r²SCAN+rVV10": {"on_each_member's_sign": {"agree": 4, "disagree": 0}, "on_each_pair's_order": {"agree": 4, "disagree": 0, "too_close_to_tell": 2}, "mean_difference": -0.413, "mean_absolute_difference_as_percent_of_the_mean_size": 23.6, "mean_absolute_difference_in_changes_between_members_as_percent_of_their_mean_size": 40.3}, "LDA against r²SCAN+rVV10": {"on_each_member's_sign": {"agree": 4, "disagree": 0}, "on_each_pair's_order": {"agree": 5, "disagree": 0, "too_close_to_tell": 1}, "mean_difference": -0.174, "mean_absolute_difference_as_percent_of_the_mean_size": 10.0, "mean_absolute_difference_in_changes_between_members_as_percent_of_their_mean_size": 65.3}}}, {"quantity": "the film's energy over the compound's usual crystal, in meV per cation", "methods_and_checks": ["Single points, in VASP unless another code is named, on r²SCAN+rVV10 structures that the learned potential PET-MAD searched, at 0 K with static nuclei. One-shot HSE06 is HSE06's energy and levels on r²SCAN+rVV10's orbitals, without self-consistency. r²SCAN+rVV10's bare surface energies, as means over Wulff shapes, against 17 measured on oxides, nearly all by calorimetry on powders: 28% off on average (our mark is 25%), and 7 are too large in size; the changes between them are 79% off (mark 50%), and 37 of 49 go the right way. This missed our marks. The measurements disagree too: monoclinic ZrO2 has 3.45 J/m² by its heat of solution (Radha et al., 2009), and 1.93 by that of adsorbing water (Drazin and Castro, 2015). r²SCAN+rVV10's shifts of the outer atoms, against 18 from diffraction on TiO2, Al2O3, MgO and ZnO: 64% off on average (our mark is 40%), and 12 are too large in size; 16 of 18 have the right sign. This missed our marks. A search with twice the effort, from another seed, found a lower form, by over 0.02 J/m², in 0 of 40 bare films that keep their phase. The largest gain was 0.00 J/m², or 0% of their mean surface energy. The records give the forms so found, but a film with no such start may have missed as much."], "members": [{"member": "at -2% biaxial strain", "r²SCAN+rVV10": 392.3, "r²SCAN": 344.7, "PBEsol": 305.4, "LDA": 341.5}, {"member": "at its crystal's own lattice", "r²SCAN+rVV10": 384.2, "r²SCAN": 329.6, "PBEsol": 293.8, "LDA": 349.1}, {"member": "at +2% biaxial strain", "note": "It was cut through a plane of cations, which left at least one face grooved or stepped, with its outer plane only partly filled. Its layers here are equal groups of cations in order of their heights as cut, and one may span two planes. Its faces have since rearranged, and a cation has moved by 2.8 Å.", "r²SCAN+rVV10": 406.2, "r²SCAN": 348.5, "PBEsol": 311.8, "LDA": 376.6}, {"member": "with its lattice free", "r²SCAN+rVV10": 375.1, "r²SCAN": 322.6, "PBEsol": 286.9, "LDA": 337.2}], "agreement": {"margin": 3.0, "all methods": {"on_each_member's_sign": {"agree": 4, "disagree": 0}, "on_each_pair's_order": {"agree": 5, "disagree": 1}}, "r²SCAN against r²SCAN+rVV10": {"on_each_member's_sign": {"agree": 4, "disagree": 0}, "on_each_pair's_order": {"agree": 6, "disagree": 0}, "mean_difference": -53.1, "mean_absolute_difference_as_percent_of_the_mean_size": 13.6, "mean_absolute_difference_in_changes_between_members_as_percent_of_their_mean_size": 32.0}, "PBEsol against r²SCAN+rVV10": {"on_each_member's_sign": {"agree": 4, "disagree": 0}, "on_each_pair's_order": {"agree": 6, "disagree": 0}, "mean_difference": -90.0, "mean_absolute_difference_as_percent_of_the_mean_size": 23.1, "mean_absolute_difference_in_changes_between_members_as_percent_of_their_mean_size": 24.4}, "LDA against r²SCAN+rVV10": {"on_each_member's_sign": {"agree": 4, "disagree": 0}, "on_each_pair's_order": {"agree": 5, "disagree": 1}, "mean_difference": -38.3, "mean_absolute_difference_as_percent_of_the_mean_size": 9.8, "mean_absolute_difference_in_changes_between_members_as_percent_of_their_mean_size": 65.5}}}, {"quantity": "the mean surface stress, in N/m", "methods_and_checks": ["Single points, in VASP unless another code is named, on r²SCAN+rVV10 structures that the learned potential PET-MAD searched, at 0 K with static nuclei. One-shot HSE06 is HSE06's energy and levels on r²SCAN+rVV10's orbitals, without self-consistency. It hasn't been checked against measurements. A search with twice the effort, from another seed, found a lower form, by over 0.02 J/m², in 0 of 40 bare films that keep their phase. The largest gain was 0.00 J/m², or 0% of their mean surface energy. The records give the forms so found, but a film with no such start may have missed as much."], "members": [{"member": "at -2% biaxial strain", "r²SCAN+rVV10": 2.2}, {"member": "at its crystal's own lattice", "r²SCAN+rVV10": 1.1}, {"member": "at +2% biaxial strain", "note": "It was cut through a plane of cations, which left at least one face grooved or stepped, with its outer plane only partly filled. Its layers here are equal groups of cations in order of their heights as cut, and one may span two planes. Its faces have since rearranged, and a cation has moved by 2.8 Å.", "r²SCAN+rVV10": -2.22}]}]}